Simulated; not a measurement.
{"formula": "Sr3Rh4Ge4", "space_group": "Immm", "property": "electric field gradients and quadrupole couplings", "method": {"name": "r²SCAN", "program": "dft", "known_error": "In our tests on 74 crystals, 83 quadrupole couplings of various elements lay typically 10% from the measured ones, and within 25% four times in five, though small ones can be far off."}, "notes": ["The gradients are for atoms at rest. Vzz is the tensor's principal value of largest size. A coupling is the size of eQVzz/h, for the isotope's tabulated quadrupole moment Q (Stone, IAEA, INDC(NDS)-0833, 2021). A site's number counts its element's sites in the structure's order."], "caution": "Some of these results are doubtful; see the notes after them.", "values": {"sites": {"Sr1": {"Vzz_1e21_V_per_m2": -2.96, "asymmetry": 0.41, "isotope": "87Sr", "quadrupole_coupling_size_MHz": 21.8, "highest_NQR_line_MHz": 3.58}, "Sr2": {"Vzz_1e21_V_per_m2": -2.46, "asymmetry": 0.58, "isotope": "87Sr", "quadrupole_coupling_size_MHz": 18.2, "highest_NQR_line_MHz": 2.95}, "Rh1": {"Vzz_1e21_V_per_m2": 2.98, "asymmetry": 0.61}, "Rh2": {"Vzz_1e21_V_per_m2": -7.02, "asymmetry": 0.48}, "Ge1": {"Vzz_1e21_V_per_m2": -5.49, "asymmetry": 0.13, "Vzz_axis": "along a", "isotope": "73Ge", "quadrupole_coupling_size_MHz": 26.0, "highest_NQR_line_MHz": 4.33}, "Ge2": {"Vzz_1e21_V_per_m2": -6.46, "asymmetry": 0.32, "Vzz_axis": "along c (towards a neighbouring Rh)", "isotope": "73Ge", "quadrupole_coupling_size_MHz": 30.6, "highest_NQR_line_MHz": 5.06}}}, "structure": {"cell": {"a": 4.142, "b": 4.425, "c": 25.166}, "sites": [["Sr", "2a", 0, 0, 0], ["Sr", "4j", 0.5, 0, 0.1453], ["Rh", "4i", 0, 0, 0.2486], ["Rh", "4j", 0.5, 0, 0.399], ["Ge", "4i", 0, 0, 0.4499], ["Ge", "4j", 0.5, 0, 0.2998]], "relaxed_in": "r²SCAN", "starting_structure": "a calculated one from the Alexandria database"}, "ground_state": {"method": "r²SCAN", "program": "dft", "energy_above_hull_meV_per_atom": 50, "magnetic_order": "none"}, "notes_on_the_results": {"notes": ["By Löwdin's projections, Ge1's p orbital along the axis of Vzz holds 0.97 electrons, and the two across it 0.95 each on average; Ge2's p orbital along the axis of Vzz holds 1.01 electrons, and the two across it 0.90 each on average. These counts move charge from anions to cations, so they compare only between sites with like neighbours, and to about 0.03 electron. In our tests an imbalance of under 0.2 electron followed the gradient poorly.", "At Sr1, Sr2, Rh1 and Rh2, a coarser mesh of k-points may change the gradient by up to a quarter, or by 0.04 × 10²¹ V/m² where it is small.", "The remaining notes are on the crystal's structure and ground state.", "Another structure of this formula, one from Alexandria in space group I-43m, lies 38 meV per atom below the crystal."]}, "run_times": {"this_property": ["r²SCAN single point with electric field gradients (11 atoms, 880 k-points): 12 s on 16 vCPUs (AMD EPYC).", "r²SCAN single point with electric field gradients (11 atoms, 400 k-points): 69 s on 4 vCPUs (Intel Xeon).", "r²SCAN single point (11 atoms, 400 k-points): 95 s on 4 vCPUs (Intel Xeon).", "Together these used 14 vCPU-minutes."]}}